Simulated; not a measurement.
{"formula": "Ba4Ti11O26", "space_group": "P1", "property": "piezoelectric response", "method": {"name": "r²SCAN, from the Berry phases and stresses of strained cells, the Born charges and the vibrations at Γ, at 0 K", "program": "dft", "known_error": "In our tests of r²SCAN on three crystals like wurtzite, d₃₃ was 2 to 20% from the measured one, and a soft crystal's coefficients, or those whose electrons' and atoms' parts largely cancel, can be much further off."}, "notes": ["The coefficients are the independent ones of one domain, in Voigt's notation, with x along a and y in the plane of a and b. e is for a held strain, and d for a free crystal. Both change sign in the inverted crystal.", "The remaining notes are on the crystal's structure and ground state.", "In a wide-gap oxide of Ti, V, Nb, Ta, Mo or W, the gap in r²SCAN is typically 0 to 15% below the measured edge of absorption, by our tests."], "caution": "The crystal's structure or ground state is in some doubt; see the notes after the results.", "structure": {"cell": {"a": 7.789, "b": 7.837, "c": 9.935, "alpha": 76.2, "beta": 66.98, "gamma": 75.75}, "sites": [["Ba", "1a", 0, 0, 0], ["Ba", "1a", 0.209, 0.2, 0.4702], ["Ba", "1a", 0.4931, 0.9852, 0.9962], ["Ba", "1a", 0.7141, 0.2058, 0.4574], ["Ti", "1a", 0.1048, 0.3516, 0.1377], ["Ti", "1a", 0.1154, 0.8699, 0.3196], ["Ti", "1a", 0.236, 0.4556, 0.8053], ["Ti", "1a", 0.3656, 0.5852, 0.4659], ["Ti", "1a", 0.4566, 0.7777, 0.6848], ["Ti", "1a", 0.5772, 0.3563, 0.1315], ["Ti", "1a", 0.6135, 0.8746, 0.3278], ["Ti", "1a", 0.7197, 0.4558, 0.8031], ["Ti", "1a", 0.8381, 0.6148, 0.0128], ["Ti", "1a", 0.8631, 0.5858, 0.4669], ["Ti", "1a", 0.9629, 0.7726, 0.6771], ["O", "1a", 0.0705, 0.118, 0.2489], ["O", "1a", 0.0956, 0.5737, 0.9952], ["O", "1a", 0.0962, 0.6366, 0.4788], ["O", "1a", 0.2167, 0.2549, 0.9437], ["O", "1a", 0.2154, 0.8061, 0.1505], ["O", "1a", 0.2335, 0.7109, 0.6659], ["O", "1a", 0.3345, 0.379, 0.6189], ["O", "1a", 0.3398, 0.3243, 0.1497], ["O", "1a", 0.3536, 0.9089, 0.8194], ["O", "1a", 0.3615, 0.8374, 0.3512], ["O", "1a", 0.4626, 0.4457, 0.3235], ["O", "1a", 0.4698, 0.5142, 0.791], ["O", "1a", 0.4959, 0.9585, 0.5196], ["O", "1a", 0.6033, 0.6197, 0.4702], ["O", "1a", 0.6213, 0.1037, 0.2331], ["O", "1a", 0.6118, 0.5734, 0.9952], ["O", "1a", 0.7019, 0.2539, 0.9406], ["O", "1a", 0.7284, 0.7682, 0.1495], ["O", "1a", 0.7326, 0.7105, 0.6682], ["O", "1a", 0.8315, 0.3802, 0.1324], ["O", "1a", 0.8446, 0.3773, 0.6195], ["O", "1a", 0.8567, 0.8306, 0.3556], ["O", "1a", 0.8571, 0.8419, 0.8579], ["O", "1a", 0.9627, 0.5092, 0.8092], ["O", "1a", 0.9794, 0.4521, 0.3226], ["O", "1a", 0.9763, 0.9721, 0.5468]], "relaxed_in": "r²SCAN", "starting_structure": "a calculated one from the Materials Project"}, "values": {"largest_longitudinal_e_C_per_m2": 1.19, "largest_longitudinal_d_pC_per_N": 6.6, "largest_shear_d_pC_per_N": 10.9, "size_of_hydrostatic_d_pC_per_N": 5.7, "largest_longitudinal_g_mV_m_per_N": 22.2, "largest_thickness_coupling_k2_percent": 1.9, "largest_shear_thickness_coupling_k2_percent": 2.0, "largest_clamped_film_e31f_C_per_m2": 1.01, "largest_harvesting_figure_GPa": 3.5, "e_C_per_m2": {"e11": 0.4, "e12": 0.26, "e13": 0.17, "e14": -0.06, "e15": -0.03, "e16": -0.77, "e21": -0.72, "e22": 0.08, "e23": -0.05, "e24": -0.3, "e25": -0.01, "e26": -0.02, "e31": -0.12, "e32": -0.59, "e33": -0.87, "e34": -0.23, "e35": 0.01, "e36": 0.06}, "d_pC_per_N": {"d11": 1.3, "d12": 0.9, "d13": -0.2, "d14": -1.1, "d15": -1.6, "d16": -10.7, "d21": -4.3, "d22": 3.3, "d23": -0.1, "d24": -7.0, "d25": -0.3, "d26": -0.2, "d31": 2.1, "d32": -3.9, "d33": -3.4, "d34": -6.3, "d35": 0.2, "d36": 0.9}}, "ground_state": {"method": "r²SCAN", "program": "dft", "energy_above_hull_meV_per_atom": 23, "magnetic_order": "none"}, "notes_on_the_results": {"notes": ["Elastic constants, with the atoms free and no field: C₁₁ = 261, C₁₂ = 104, C₁₃ = 92.8, C₂₂ = 149, C₂₃ = 78.1, C₃₃ = 254, C₄₄ = 46.2, C₅₅ = 77.8 and C₆₆ = 73.9 GPa, among others.", "The longitudinal e is largest in size along (x, y, z) = (−0.82, 0.54, 0.21), at −1.19 C/m². Of that, +0.04 comes from the electrons with the atoms held, and −1.23 from the atoms' shifts.", "A plate's most nearly longitudinal thickness vibration has a coupling k² of up to 1.9%, with the plate's normal along (x, y, z) = (−0.62, 0.69, 0.38). Along it, the static permittivity with the cell held is 34.6, and the stiffness against stretching is 200 GPa. A shear thickness vibration's k² is up to 2.0%, with the normal along (x, y, z) = (0.40, 0.91, −0.13). Its motion is along (x, y, z) = (0.71, −0.44, 0.55), with an e of 0.55 C/m² in size and a stiffness at zero field of 55.1 GPa. The static permittivity along that normal is 31.2.", "In a film that its substrate holds in the plane, the transverse coefficient e₃₁,f, which is the charge on its faces for a stretch in the plane, is up to 1.01 C/m² in size, with the film's normal along (x, y, z) = (0.80, 0.55, −0.23). With that normal, e₃₁,f is +1.01 C/m² for a stretch along (x, y, z) = (−0.60, 0.77, −0.22), against +0.25 for one across that. Of the +1.01, −0.05 comes from the electrons with the atoms held, and +1.06 from the atoms' shifts. The harvesting figure e₃₁,f²/ε is up to 3.5 GPa, with the normal along (x, y, z) = (−0.06, 0.98, −0.20), where e₃₁,f is 0.88 C/m² in size and the film's relative permittivity is 25.1.", "In size, the largest longitudinal d is 6.6 pC/N, along (x, y, z) = (0.00, 0.57, 0.82). The largest voltage coefficient g of a plate with electrodes on its faces, which is d over the free crystal's permittivity, both along its normal, is 22.2 mV m/N, along (x, y, z) = (0.00, −0.96, 0.29). The largest shear coefficient of any cut is 10.9 pC/N in size, with the field along (x, y, z) = (0.97, 0.05, 0.23), and the shear in a plane that contains the field. The hydrostatic coefficient, which is the polarisation that an equal pressure on all sides gives, is 5.7 pC/N in size.", "The remaining notes are on the crystal's structure and ground state.", "Learned potentials relaxed some other structures of this formula and put them higher, and DFT didn't calculate them, so one may still be lower."]}, "run_times": {"this_property": ["r²SCAN DFPT Γ-point phonons, permittivity and Born charges with their ground state (41 atoms, 18 k-points, further k-points of its own for the field's response): 5.0 min on 16 vCPUs (AMD EPYC).", "r²SCAN single point with Berry-phase polarisation, 13 runs (41 atoms, 48 k-points): 23 to 82 s each on 16 vCPUs, summing to 12 min.", "Together these used 4.7 vCPU-hours."]}}